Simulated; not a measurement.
{"material": "ZrO2 with Co on 3.12% of the cation sites and compensating vacancies on 1.56% of the O sites, stress-free", "wanted": "its permittivity, stiffness and piezoelectric constants", "series": ["ZrO2 with 1 X on cation sites and 1 anion vacancy, in a cell of 32 formula units, stress-free: the element X changes", "Fluorite oxides with 1 Co on cation sites and 1 anion vacancy, in a cell of 32 formula units, stress-free: the host changes", "ZrO2 with n Co on cation sites and n anion vacancies, in a cell of 32 formula units, stress-free: the number n changes"], "method": "Plane-wave PAW DFT in our DFT code, at 0 K, in a neutral periodic cell of 32 formula units, Zr31CoO63, with a smooth cutoff centred at 570 eV (510 in HSE06). Structures were searched with the learned potential PET-MAD, and relaxed on the forces of r²SCAN+rVV10. The cations are in one fixed quasi-random arrangement. Vacancies and guest anions are on the lowest sites that a search of each stress-free phase found. The search for the tetragonal phase leans against forms in which Hf and Zr lose their eighth bond, so such a form can lie lower. The cell's edges are relaxed and its angles held, but for the monoclinic one. The moments of Co start high and parallel, and there is no Hubbard U. Values in r²SCAN, PBEsol, LDA and HSE06 are each relaxed again in that functional, on its own lattice. Gaps are between the last filled and the first empty level on four k-points that include Γ, after a search for lower electronic states. Optical permittivities and Born charges are by perturbation theory, on k-points that our DFT code refines. The ions' harmonic response, the stiffness and the Berry phases are by finite differences on the k-point (¼, ¼, ¼), and in HSE06 on those four points.", "definitions": "Permittivities are relative and at fixed strain, stiffnesses are at fixed field, and piezoelectric constants are the proper ones. All are those of one domain, with no part from moving walls, hopping defects or a change of phase. Axes 1, 2 and 3 are x, y and z, which lie along or near each cell's a, b and c. In the polar phase a is the long axis, and c points along the polarisation as counted from the fluorite structure. The tetragonal phase has a cell like the fluorite's, and its fourfold axis is that of its largest shift, which is usually a. d33f is along c, with the plane across it clamped. A mean is a third of the trace. The effective polar frequency is that at which one vibration with all the Born charges' strength would give the ions' part of the permittivity. The shifts are means along axis 3, for a field or a strain along it, and linearity is tested only there. Coordinations are Hoppe's effective ones.", "known_errors": ["Mean errors of r²SCAN+rVV10 against measurements at room temperature, with marks that were set beforehand: monoclinic and polar fluorites' static permittivity, 17% on 4 values (mark 25%); bulk yttria-stabilised zirconia's static permittivity, 21% on 4 values (mark 20%) and 44% on 1 change with doping, which misses; doped tetragonal and cubic films' static permittivity, 41% on 6 values (mark 25%), which misses; yttria-stabilised zirconia's optical permittivity, 9% on 1 value (mark 10%).", "For HfO2 and its alloys alone, the sizes were off by these amounts: static permittivity −31 to +145% (8 values).", "For ZrO2 and its alloys alone, the sizes were off by these amounts: static permittivity −11 to +27% (6 values); optical permittivity +9% (1 value).", "Laboratories differ by up to about half on these permittivities. Stiffnesses, piezoelectric constants, strained films and uncompensated vacancies weren't checked against measurements.", "Against denser k-meshes, in one or two doped cells, the semilocal permittivities, stiffnesses and e33 moved by 0.2% at most, and the shears' e by under 2%, but the one k-point splits tetragonal HfO2's two equal principal values by up to 6%.", "In 16 polar cells VASP, along our DFT code's patterns of shifts, differed on average by 2.9% in the ions' part of ε33, 3.7% in e33 and 0.6% in C33.", "In 3 doped hafnias, the standard deviation between two or three quasi-random arrangements was 0 to 2% in the monoclinic phase's mean static permittivity, 1 to 5% in the polar one's, 18 to 39% in the tetragonal one's and 7 to 43% in e33.", "In 5 doped zirconias, the standard deviation between two or three quasi-random arrangements was 0 to 1% in the monoclinic phase's mean static permittivity, 1 to 10% in the polar one's, 2 to 7% in the tetragonal one's and 3 to 32% in e33."], "doubts": ["Some of these results are doubtful; see the notes after them."], "phases": {"polar orthorhombic (Pca2₁)": {"mean_static_permittivity": {"r²SCAN+rVV10": 25.0, "r²SCAN": 25.7, "PBEsol": 26.3, "LDA": 24.8, "HSE06": 24.7}, "static_permittivity_11_22_33": {"r²SCAN+rVV10": [21.3, 26.3, 27.5], "r²SCAN": [21.7, 27.3, 28.2], "PBEsol": [22.5, 28.3, 28.2], "LDA": [21.3, 26.4, 26.7], "HSE06": [20.8, 26.1, 27.1]}, "mean_optical_permittivity": {"r²SCAN+rVV10": 5.04, "r²SCAN": 5.01, "PBEsol": 5.53, "LDA": 5.54, "HSE06": 4.65}, "e33_C_per_m2": {"r²SCAN+rVV10": -1.52, "r²SCAN": -1.35, "PBEsol": -1.48, "LDA": -1.75}, "e31_C_per_m2": {"r²SCAN+rVV10": -1.54, "r²SCAN": -1.81, "PBEsol": -1.51, "LDA": -1.17}, "e32_C_per_m2": {"r²SCAN+rVV10": -1.91, "r²SCAN": -1.89, "PBEsol": -1.84, "LDA": -1.82}, "e15_C_per_m2": {"r²SCAN+rVV10": -0.24, "r²SCAN": -0.29, "PBEsol": -0.24, "LDA": -0.18}, "e24_C_per_m2": {"r²SCAN+rVV10": 0.7, "r²SCAN": 0.69, "PBEsol": 0.73, "LDA": 0.75}, "d33_pm_per_V": {"r²SCAN+rVV10": -2.3, "r²SCAN": -1.5, "PBEsol": -2.3, "LDA": -3.4}, "d31_pm_per_V": {"r²SCAN+rVV10": -2.3, "r²SCAN": -3.8, "PBEsol": -2.4, "LDA": -0.7}, "d32_pm_per_V": {"r²SCAN+rVV10": -3.6, "r²SCAN": -3.4, "PBEsol": -3.6, "LDA": -3.5}, "d15_pm_per_V": {"r²SCAN+rVV10": -3.1, "r²SCAN": -4.0, "PBEsol": -3.4, "LDA": -2.3}, "d24_pm_per_V": {"r²SCAN+rVV10": 8.6, "r²SCAN": 8.8, "PBEsol": 9.8, "LDA": 9.4}, "d33f_pm_per_V": {"r²SCAN+rVV10": -4.14, "r²SCAN": -3.63, "PBEsol": -4.2, "LDA": -4.83}, "C11_C22_C33_GPa": {"r²SCAN+rVV10": [354, 371, 371], "r²SCAN": [332, 370, 374], "PBEsol": [338, 356, 356], "LDA": [370, 372, 366]}, "C23_C13_C12_GPa": {"r²SCAN+rVV10": [123, 107, 138], "r²SCAN": [122, 98, 126], "PBEsol": [120, 106, 133], "LDA": [126, 121, 150]}, "C44_C55_C66_GPa": {"r²SCAN+rVV10": [81, 79, 115], "r²SCAN": [79, 73, 110], "PBEsol": [75, 73, 109], "LDA": [79, 80, 118]}, "Hill_bulk_and_shear_moduli_GPa": {"r²SCAN+rVV10": [203, 101], "r²SCAN": [196, 99], "PBEsol": [196, 95], "LDA": [211, 101]}, "gap_eV": {"r²SCAN+rVV10": 2.1, "r²SCAN": 2.15, "PBEsol": 0.74, "LDA": 0.37, "HSE06": 4.39}, "lattice_constants_A": {"r²SCAN+rVV10": [5.262, 5.058, 5.092], "r²SCAN": [5.278, 5.07, 5.106], "PBEsol": [5.249, 5.047, 5.079], "LDA": [5.204, 5.012, 5.039], "HSE06": [5.261, 5.056, 5.093]}, "no_value": {"HSE06": "It's unstable against some strain, so nothing that rests on its stiffness is given."}, "what_explains_them_in_r²SCAN+rVV10": {"volume_per_cation_site_A3": 33.88, "density_g_per_cm3": 5.965, "by_element": {"Co": {"coordination": 5.4, "bond_A": 2.109, "bader_charge_e": 1.36, "mean_born_charge_e": 2.3, "shift_against_O_pm_per_MV_per_cm": 1.2, "shift_against_O_pm_per_percent_of_strain": -2.7}, "Zr": {"coordination": 6.7, "bond_A": 2.143, "bader_charge_e": 2.69, "mean_born_charge_e": 5.36, "shift_against_O_pm_per_MV_per_cm": 0.93, "shift_against_O_pm_per_percent_of_strain": -1.11}, "O": {"coordination": 3.4, "bond_A": 2.141, "bader_charge_e": -1.34, "mean_born_charge_e": -2.67}}, "largest_shear_stress_that_the_held_shape_leaves_GPa": 0.5, "anions'_mean_polar_shift_A": 0.274, "moment_muB": 3.0, "vacancies'_and_guest_anions'_sites": [{"what": "anion vacancy", "bonded_sites": ["Co", "Zr", "Zr"], "nearest_dopant_A": 2.0}], "effective_polar_frequency_per_cm": 303, "ions'_part_of_the_permittivity_33": {"linear": 22.5, "between fields of ±1 MV/cm": 22.5}, "with_the_ions_clamped": {"e33_C_per_m2": 0.63, "C33_GPa": 417}, "ions'_part_of_e33_C_per_m2": {"linear": -2.15, "between strains of ±0.5%": -2.15}}}, "tetragonal (P4₂/nmc)": {"mean_static_permittivity": {"r²SCAN+rVV10": 47.6, "r²SCAN": 55.9, "PBEsol": 50.3, "LDA": 39.3, "HSE06": 52.4}, "static_permittivity's_principal_values": {"r²SCAN+rVV10": [19.2, 59.9, 63.8], "r²SCAN": [19.0, 71.7, 77.0], "PBEsol": [20.6, 64.0, 66.3], "LDA": [21.2, 47.8, 48.8], "HSE06": [19.2, 66.5, 71.5]}, "mean_optical_permittivity": {"r²SCAN+rVV10": 5.09, "r²SCAN": 5.06, "PBEsol": 5.59, "LDA": 5.62, "HSE06": 4.7}, "Hill_bulk_and_shear_moduli_GPa": {"r²SCAN+rVV10": [183, 67]}, "gap_eV": {"r²SCAN+rVV10": 2.36, "r²SCAN": 2.41, "PBEsol": 1.13, "LDA": 0.77, "HSE06": 4.63}, "lattice_constants_A": {"r²SCAN+rVV10": [5.186, 5.081, 5.081], "r²SCAN": [5.212, 5.092, 5.092], "PBEsol": [5.165, 5.069, 5.069], "LDA": [5.098, 5.03, 5.03], "HSE06": [5.188, 5.076, 5.076]}, "share_of_Hf_and_Zr_with_eight_bonds_of_those_that_vacancies_allow": {"r²SCAN+rVV10": 1.0, "r²SCAN": 1.0, "PBEsol": 1.0, "LDA": 1.0, "HSE06": 1.0}, "what_explains_them_in_r²SCAN+rVV10": {"volume_per_cation_site_A3": 33.46, "density_g_per_cm3": 6.04, "by_element": {"Co": {"coordination": 4.4, "bond_A": 2.055, "bader_charge_e": 1.37, "mean_born_charge_e": 2.32, "shift_against_O_pm_per_MV_per_cm": 3.7}, "Zr": {"coordination": 6.7, "bond_A": 2.155, "bader_charge_e": 2.7, "mean_born_charge_e": 5.42, "shift_against_O_pm_per_MV_per_cm": 2.24}, "O": {"coordination": 3.4, "bond_A": 2.153, "bader_charge_e": -1.35, "mean_born_charge_e": -2.71}}, "largest_shear_stress_that_the_held_shape_leaves_GPa": 0.2, "anions'_mean_tetragonal_shift_along_a_b_c_A": [0.25, 0.01, 0.01], "moment_muB": 3.0, "vacancies'_and_guest_anions'_sites": [{"what": "anion vacancy", "bonded_sites": ["Co", "Zr", "Zr", "Zr"], "nearest_dopant_A": 2.1}], "effective_polar_frequency_per_cm": 209, "ions'_part_of_the_permittivity_33": {"linear": 56.7, "between fields of ±1 MV/cm": 56.5}}}, "monoclinic (P2₁/c)": {"mean_static_permittivity": {"r²SCAN+rVV10": 19.5, "r²SCAN": 19.8, "PBEsol": 20.4, "LDA": 19.3, "HSE06": 19.0}, "static_permittivity's_principal_values": {"r²SCAN+rVV10": [16.1, 20.5, 21.8], "r²SCAN": [16.5, 20.9, 22.1], "PBEsol": [16.9, 21.4, 22.9], "LDA": [15.9, 20.2, 21.7], "HSE06": [16.2, 19.8, 21.1]}, "mean_optical_permittivity": {"r²SCAN+rVV10": 4.87, "r²SCAN": 4.84, "PBEsol": 5.32, "LDA": 5.34, "HSE06": 4.48}, "Hill_bulk_and_shear_moduli_GPa": {"r²SCAN+rVV10": [175, 88]}, "gap_eV": {"r²SCAN+rVV10": 2.19, "r²SCAN": 2.23, "PBEsol": 0.9, "LDA": 0.54, "HSE06": 4.55}, "lattice_constants_A": {"r²SCAN+rVV10": [5.296, 5.135, 5.217], "r²SCAN": [5.329, 5.157, 5.214], "PBEsol": [5.297, 5.132, 5.198], "LDA": [5.244, 5.09, 5.167], "HSE06": [5.32, 5.153, 5.19]}, "what_explains_them_in_r²SCAN+rVV10": {"angles_deg": [90.0, 90.0, 99.3], "volume_per_cation_site_A3": 35.0, "density_g_per_cm3": 5.775, "by_element": {"Co": {"coordination": 5.7, "bond_A": 2.121, "bader_charge_e": 1.37, "mean_born_charge_e": 2.25, "shift_against_O_pm_per_MV_per_cm": 0.7}, "Zr": {"coordination": 6.7, "bond_A": 2.138, "bader_charge_e": 2.68, "mean_born_charge_e": 5.28, "shift_against_O_pm_per_MV_per_cm": 0.57}, "O": {"coordination": 3.4, "bond_A": 2.139, "bader_charge_e": -1.34, "mean_born_charge_e": -2.64}}, "largest_shear_stress_that_the_held_shape_leaves_GPa": 0.5, "moment_muB": 3.0, "vacancies'_and_guest_anions'_sites": [{"what": "anion vacancy", "bonded_sites": ["Co", "Zr", "Zr"], "nearest_dopant_A": 2.1}], "effective_polar_frequency_per_cm": 348, "ions'_part_of_the_permittivity_33": {"linear": 15.5, "between fields of ±1 MV/cm": 15.5}}}}, "changes": {"from": "ZrO2, stress-free", "the polar phase's mean static permittivity": {"r²SCAN+rVV10": 0.0, "r²SCAN": -0.1, "PBEsol": -0.1, "LDA": 0.3, "HSE06": -0.1, "methods_agree_on_the_sign": "too close to tell"}, "the polar phase's e33, in C/m²": {"r²SCAN+rVV10": 0.14, "r²SCAN": 0.13, "PBEsol": 0.08, "LDA": 0.03, "methods_agree_on_the_sign": "yes"}, "the polar phase's d33 with its plane clamped, in pm/V": {"r²SCAN+rVV10": 0.29, "r²SCAN": 0.27, "PBEsol": 0.09, "LDA": -0.07, "methods_agree_on_the_sign": "no"}, "the tetragonal phase's mean static permittivity": {"r²SCAN+rVV10": -1.1, "r²SCAN": -0.9, "PBEsol": -1.2, "LDA": -0.9, "HSE06": 0.1, "methods_agree_on_the_sign": "too close to tell"}, "the monoclinic phase's mean static permittivity": {"r²SCAN+rVV10": -0.3, "r²SCAN": -0.3, "PBEsol": -0.2, "LDA": -0.2, "HSE06": -0.2, "methods_agree_on_the_sign": "too close to tell"}}, "r²SCAN+rVV10_structure_of_the_polar_phase": {"cell_A": [[10.523, 0.0, 0.0], [0.0, 10.115, 0.0], [0.0, 0.0, 10.185]], "fractional_positions": {"Co": "0.9696 0.9745 0.9844", "Zr": "0.9839 0.9915 0.5028; 0.0144 0.7608 0.7540; 0.0142 0.7612 0.2487; 0.9854 0.4881 0.9984; 0.9836 0.4958 0.5038; 0.0143 0.2559 0.7495; 0.0095 0.2654 0.2656; 0.7673 0.9906 0.7513; 0.7714 0.9917 0.2455; 0.7355 0.7589 0.0019; 0.7344 0.7603 0.5001; 0.7658 0.4907 0.7519; 0.7653 0.4939 0.2489; 0.7383 0.2530 0.0018; 0.7335 0.2572 0.5005; 0.4837 0.9898 0.0013; 0.4834 0.9907 0.5007; 0.5158 0.7589 0.7500; 0.5155 0.7606 0.2521; 0.4900 0.4948 0.9986; 0.4843 0.4921 0.4983; 0.5178 0.2583 0.7488; 0.5170 0.2576 0.2502; 0.2619 0.9889 0.7547; 0.2620 0.9897 0.2522; 0.2312 0.7611 0.0022; 0.2333 0.7591 0.5010; 0.2645 0.4959 0.7473; 0.2650 0.4925 0.2454; 0.2520 0.2622 0.9885; 0.2363 0.2583 0.4996", "O": "0.8625 0.8476 0.8692; 0.8835 0.8550 0.6230; 0.8663 0.8585 0.3744; 0.8783 0.8471 0.1245; 0.9350 0.5863 0.8203; 0.8156 0.5914 0.5715; 0.9322 0.5915 0.3219; 0.8157 0.5854 0.0667; 0.8676 0.3519 0.8760; 0.8836 0.3565 0.6253; 0.8651 0.3583 0.3774; 0.8893 0.3546 0.1274; 0.9328 0.0881 0.8125; 0.8150 0.0898 0.5693; 0.9344 0.0925 0.3240; 0.8353 0.0953 0.0736; 0.6144 0.8940 0.8761; 0.6334 0.8941 0.6252; 0.6158 0.8948 0.3752; 0.6331 0.8962 0.1249; 0.6816 0.6576 0.8203; 0.5654 0.6608 0.5678; 0.6827 0.6601 0.3196; 0.5667 0.6608 0.0726; 0.6180 0.3926 0.8741; 0.6344 0.3940 0.6241; 0.6154 0.3940 0.3740; 0.6384 0.3913 0.1239; 0.6819 0.1573 0.8223; 0.5662 0.1591 0.5705; 0.6848 0.1599 0.3184; 0.5683 0.1564 0.0712; 0.3654 0.8562 0.8763; 0.3824 0.8570 0.6266; 0.3659 0.8555 0.3762; 0.3836 0.8566 0.1257; 0.4338 0.5918 0.8189; 0.3168 0.5912 0.5692; 0.4316 0.5895 0.3170; 0.3150 0.5862 0.0666; 0.3710 0.3606 0.8692; 0.3850 0.3561 0.6218; 0.3637 0.3567 0.3705; 0.3911 0.3573 0.1201; 0.4279 0.0959 0.8270; 0.3153 0.0912 0.5733; 0.4314 0.0913 0.3217; 0.3061 0.0910 0.0718; 0.1149 0.8920 0.8780; 0.1325 0.8950 0.6270; 0.1153 0.8934 0.3778; 0.1346 0.8898 0.1294; 0.1826 0.6601 0.8213; 0.0674 0.6604 0.5731; 0.1840 0.6583 0.3215; 0.0706 0.6484 0.0770; 0.1200 0.3936 0.8747; 0.1352 0.3936 0.6239; 0.1148 0.3982 0.3750; 0.1342 0.3594 0.1220; 0.1792 0.1578 0.8272; 0.0663 0.1621 0.5676; 0.1782 0.1589 0.3176"}}, "notes_on_the_results": {"doubts": ["In HSE06 the polar cell would deform if it were wholly free, so its permittivity is only that of a held cell.", "In LDA the polar phase's gap is under 0.6 eV, where a functional's error in the gap can weigh heavily on the responses.", "In LDA the monoclinic phase's gap is under 0.6 eV, where a functional's error in the gap can weigh heavily on the responses."]}, "run_times": ["one phase's search with PET-MAD, and its r²SCAN+rVV10 relaxations in our DFT code, 6 runs (95 atoms): 592 to 1,520 s each on 8 vCPUs (AMD EPYC).", "r²SCAN+rVV10 relaxations and responses to fields and strains, for 3 phases, in our DFT code (95 atoms): 7,750 s on 16 vCPUs (AMD EPYC).", "the phases relaxed again in r²SCAN, in our DFT code, with steps from PET-MAD (95 atoms): 540 s on 8 vCPUs (AMD EPYC).", "r²SCAN relaxations and responses to fields and strains, for 3 phases, in our DFT code (95 atoms): 7,249 s on 16 vCPUs (AMD EPYC).", "the phases relaxed again in PBEsol, in our DFT code, with steps from PET-MAD (95 atoms): 475 s on 8 vCPUs (AMD EPYC).", "PBEsol relaxations and responses to fields and strains, for 3 phases, in our DFT code (95 atoms): 2,816 s on 16 vCPUs (AMD EPYC).", "the phases relaxed again in LDA, in our DFT code, with steps from PET-MAD (95 atoms): 337 s on 8 vCPUs (AMD EPYC).", "LDA relaxations and responses to fields and strains, for 3 phases, in our DFT code (95 atoms): 2,185 s on 16 vCPUs (AMD EPYC).", "HSE06 relaxations and responses to fields and strains, for 3 phases, in our DFT code (95 atoms): 1,184 s on one H200."]}